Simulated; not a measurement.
{"formula": "PbCoOsO6", "space_group": "P312", "property": "relaxed structure and formation energy", "method": {"name": "r²SCAN+U (U = 2.3 eV on Co)", "program": "dft", "known_error": "On oxides and halides with a U in our tests, it missed measured formation enthalpies by 0.03 eV per atom and volumes by 1% on average. Its competing phases and elements may have used any of our builds. Put on one zero, their energies agreed within 0.13 meV per atom in nine of ten, but about one magnetic run in fifty ended in another state."}, "notes": ["A learned potential took the relaxation's first steps, and DFT finished it. No distortion of lower symmetry was looked for, except any that an order of spins or orbitals brings, so the crystal may be unstable against one.", "The values with spin–orbit coupling rest on a further run, with no atom moved and the spins started along c. All the others leave it out. In our tests on four compounds of Pb, formation energies lay 0.12 eV per atom below measured enthalpies on average without the coupling, and 0.03 below with it.", "The hull is built from a list of measured and predicted phases of these elements, in the same method. Most of those were relaxed by a learned potential and then loosely by DFT, which in a few left the potential's cell as it was.", "The energies of the metals with a U, and of O₂, F₂ and Cl₂, each have a shift that is fitted to measured formation enthalpies.", "The formation energy is relative to fcc Pb, Co's fitted energy, hcp Os and O₂'s fitted energy.", "Our list of phases has no other structure of this formula, so none was compared.", "Its gap is called direct or indirect in the zone of the magnetic cell, which is twice as large as the crystal's primitive cell and folds its bands.", "Its two gaps alone don't show whether spin–orbit coupling has inverted the bands.", "With spin–orbit coupling a gap in r²SCAN+U is usually too narrow, unless the bands are inverted, so it needn't be nearer the real one than the gap without.", "The magnetic orders were compared without spin–orbit coupling, which is strong on Os, and can change which is lowest.", "r²SCAN+U can choose the wrong magnetic order, or give one to a crystal that really has none."], "caution": "Some of these results are doubtful; see the notes after them.", "structure": {"cell": {"a": 5.066, "c": 5.149}, "sites": [["Pb", "1a", 0, 0, 0], ["Co", "1d", "1/3", "2/3", 0.5], ["Os", "1f", "2/3", "1/3", 0.5], ["O", "6l", 0.0003, 0.3871, 0.7032]], "relaxed_in": "r²SCAN+U (U = 2.3 eV on Co)", "before_relaxation": {"source": "a calculated one from the Alexandria database", "space_group": "P312", "cell": {"a": 5.128, "c": 5.212}, "sites": [["Pb", "1a", 0, 0, 0], ["Co", "1d", "1/3", "2/3", 0.5], ["Os", "1f", "2/3", "1/3", 0.5], ["O", "6l", 0.001, 0.3865, 0.7024]]}}, "values": {"formation_energy_eV_per_atom": -1.219, "energy_above_hull_meV_per_atom": 31, "band_gap_eV": 0.26, "gap_is_direct": false, "least_direct_gap_eV": 0.38, "density_g_per_cm3": 8.01, "volume_Å3_per_atom": 12.72, "magnetic_order": "antiferromagnetic", "kind_of_order_is_decided_in_this_method": true, "net_moment_μB_per_formula_unit": 0.0, "formation_energy_with_spin_orbit_eV_per_atom": -1.183, "band_gap_with_spin_orbit_eV": 0.08, "dimensions_of_bonding": 3, "is_polar": false, "nearest_neighbours_Å": {"Co–O": 1.89, "Os–O": 1.89, "Pb–O": 2.49}, "neighbours": {"Pb": "6 O at 2.49 Å [PbO₆ octahedron, angles 86 to 94°]", "Co": "6 O at 1.89 Å [CoO₆ octahedron, angles 78 to 99°]", "Os": "6 O at 1.89 Å [OsO₆ octahedron, angles 78 to 99°]", "O": "1 Co at 1.89 Å, 1 Os at 1.89 Å (Co–O–Os 102°) and 1 Pb at 2.49 Å"}, "shortest_distances_of_other_pairs_Å": {"Co–Os": 2.92, "Pb–Co": 3.9, "Pb–Os": 3.9}, "lowest_mixture_of_other_formulas": [{"formula": "PbOsO4", "space_group": "P2_1/c", "share_of_atoms": 0.333, "formation_energy_eV_per_atom": -1.296, "structure_is_by_analogy": true}, {"formula": "OsO4", "space_group": "C2/c", "share_of_atoms": 0.278, "formation_energy_eV_per_atom": -1.141, "structure_is_from": "the Materials Project"}, {"formula": "Co3O4", "space_group": "Fd-3m", "share_of_atoms": 0.259, "formation_energy_eV_per_atom": -1.309, "structure_is_from": "the Materials Project"}, {"formula": "Pb3O4", "space_group": "P4_2/mbc", "share_of_atoms": 0.13, "formation_energy_eV_per_atom": -1.251, "structure_is_from": "the Materials Project"}], "energy_above_that_mixture_meV_per_atom": 31}, "notes_on_the_results": {"notes": ["Through its 6 O, Pb shares corners with 6 Co and 6 Os. Through its 6 O, Co shares edges with 3 Os, and corners with 6 Pb. Through its 6 O, Os shares edges with 3 Co, and corners with 6 Pb.", "Occupations of the d shells' natural orbitals, out of 1 for each spin, with U = 2.3 eV on Co: Co, 0.99, 0.97 × 2, 0.35 × 2 in both spins.", "The crystal has moments on Os, which has no U, and in our tests on such compounds so narrow a gap in r²SCAN+U was typically a seventh of HSE06's."]}, "run_times": {"relaxation_and_ground_state": ["The learned potential PET-OMat, first guess at the structure, which DFT may not use (9 atoms): 8 s on 4 vCPUs (Intel Xeon).", "r²SCAN+U single point, 22 runs: from 9 s (9 atoms, 6×6×6 k-mesh, light settings) to 87 s (9 atoms, 96 k-points, spin-polarised) on 4 vCPUs (Intel Xeon), summing to 12 min.", "r²SCAN+U single point, 10 runs (spin-polarised): from 17 s (18 atoms, 96 k-points, light settings) to 90 s (36 atoms, 48 k-points, light settings) on 16 vCPUs (Intel Xeon), summing to 6.2 min.", "r²SCAN+U search for the lowest filling of the orbitals, 2 runs (9 atoms, 3×3×3 k-mesh, spin-polarised, light settings): 71 s to 4.0 min each on 4 vCPUs (Intel Xeon).", "r²SCAN+U relaxation, 11 runs: from 20 s (9 atoms, 448 k-points, 5 steps) to 5.5 min (18 atoms, 196 k-points, spin-polarised, 13 steps) on 16 vCPUs (Intel Xeon), summing to 21 min.", "r²SCAN+U single point, 2 runs (18 atoms, spin-polarised, light settings): 61 s (108 k-points) and 3.1 min (75 k-points) on 4 vCPUs (Intel Xeon).", "r²SCAN+U single point with band energies, 3 runs (18 atoms, 256 k-points, spin-polarised): from 21 s (bands at 19 k-points) to 31 s (bands at 72 k-points) on 16 vCPUs (Intel Xeon), summing to 81 s.", "r²SCAN+U single point with band energies (18 atoms, 75 k-points, bands at 10 k-points, spin-polarised): 21 s on 4 vCPUs (Intel Xeon).", "r²SCAN+U+SOC single point with band energies, 2 runs (18 atoms, 75 k-points): 24 s (with a search for the band edges over many further k-points) and 28 s (bands at 10 k-points) on 16 vCPUs (Intel Xeon).", "Together these used 9.3 vCPU-hours."]}}